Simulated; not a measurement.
{"formula": "SrIn4Sn4", "space_group": "P4_2/nmc", "property": "orbital make-up of the electronic states", "method": {"name": "r²SCAN, with Löwdin's projections of the states", "program": "our DFT code", "known_error": "In our tests on 61 crystals, our DFT code and VASP agreed within 0.05 eV on a centre and 1 point on a share nine times in ten, but another choice of orbitals often changes a share by 10 to 60% of itself, and typically moves a centre by 0.1 eV, or by 0.3 for an early metal's d and 0.7 for a metal's p."}, "notes": ["Our DFT code projects the states on free atoms' orbitals, made orthogonal by Löwdin's method, and our own script averages over energy, so counts and shares are approximate.", "A shell's centre is the mean energy of the middle 80% of its filled states, over all its element's atoms, and its marks are the means around their 10% and 90% points. Its count includes its share of the bonds, so a formally empty shell has one too.", "Energies are from the Fermi level, and states are counted down to −17 eV. A shell may have gaps between its marks, so its centre is a mean and needn't be a level. Weight in a distant band can pull a mark far out, and the centre too.", "Densities of states are of both spins, and are converged to about 5%, except beside narrow peaks and in dips. Those at the Fermi level are averaged over about 0.1 eV, so beside a steep edge they take in its tail.", "The rest of the states lies in shells that aren't named, such as most elements' outer s, or in no orbital, as between the atoms. Most metals' empty p shells aren't projected on, so their neighbours' counts and shares take in part of that weight.", "The empty d shell of Sr is projected on for the shares, and not for the counts.", "The d shell of Sr is wide enough to take in part of the neighbours' states, so its weight at the Fermi level can be too high.", "These states are calculated without spin–orbit coupling, which would split In 5p and Sn 5p.", "The remaining notes are on the crystal's structure and ground state.", "r²SCAN puts grey tin, the reference for Sn, about 0.1 eV per atom too far below white tin, the metal (against the real difference in Mehl et al., arXiv:2010.07168). So a metal's formation energy can be about 0.1 eV too high for each Sn atom, as our fit to measured intermetallics also finds, with a wide scatter. That changes its energy above the hull only where elemental Sn is a competing phase."], "values": {"filled_shells": {"In 5s": {"electrons_per_atom": 1.2, "centre_eV": -5.39, "lower_mark_eV": -9.2, "upper_mark_eV": -1.6}, "In 5p": {"electrons_per_atom": 2.0, "centre_eV": -3.54, "lower_mark_eV": -8.4, "upper_mark_eV": -0.7}, "Sn 5s": {"electrons_per_atom": 1.6, "centre_eV": -6.37, "lower_mark_eV": -9.5, "upper_mark_eV": -1.7}, "Sn 5p": {"electrons_per_atom": 2.4, "centre_eV": -2.57, "lower_mark_eV": -7.0, "upper_mark_eV": -0.5}}, "states_at_the_fermi_level_per_eV_per_atom": 0.18, "mean_states_per_eV_per_atom_in_ranges_from_the_fermi_level": {"−1.5 to 0 eV": 0.5, "−0.3 to 0 eV": 0.35, "0 to 0.3 eV": 0.17, "0 to 1.5 eV": 0.46}, "shares_at_the_fermi_level_percent": {"Sn 5p": 42, "In 5p": 29, "Sn 5s": 10, "In 5s": 9, "Sr 4d": 6, "the rest": 4}, "states_at_the_fermi_level_per_eV_per_atom_of_its_element": {"Sr 4d": 0.093, "In 5s": 0.038, "In 5p": 0.12, "Sn 5s": 0.04, "Sn 5p": 0.17}}, "structure": {"origin_choice": 2, "cell": {"a": 6.772, "c": 11.666}, "sites": [["Sr", "2a", 0.75, 0.25, 0.75], ["In", "8g", 0.25, 0.0402, 0.6947], ["Sn", "8g", 0.25, 0.5222, 0.9624]], "relaxed_in": "r²SCAN", "starting_structure": "a calculated one from the Alexandria database"}, "ground_state": {"method": "r²SCAN", "program": "our DFT code", "energy_above_hull_meV_per_atom": 131, "magnetic_order": "none"}, "notes_on_the_results": {"notes": ["Within 1.5 eV of the Fermi level the density of states, per eV and atom and averaged over about 0.1 eV, is highest (0.62) at +1.30 eV. Within 1.5 eV of the Fermi level it is lowest (0.15) at +0.10 eV."]}, "run_times": {"this_property": ["Our DFT code, r²SCAN single point with density of states, 2 runs (18 atoms, 108 k-points, 600-point k-mesh for the density of states): 28 to 82 s each on 16 vCPUs.", "Of these, the runs added for the analysis of the shells (methods run: r²SCAN) used 7.5 vCPU-minutes.", "Of these, the runs added for the analysis of the Fermi level (methods run: r²SCAN) used 22 vCPU-minutes.", "A calculation may also rest on runs that weren't added for it."]}}